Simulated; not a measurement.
{"formula": "Ge3N4", "space_group": "P31c", "property": "point defect", "of": {"defect": "Si on N's site", "site": ["N", "6c", 0.0032, 0.6835, 0.0428]}, "method": {"name": "r²SCAN supercell at one k-point, searched from several starting structures in PBEsol, relaxed in VASP, given its energies by single points in our DFT code, corrected for its size, and set against HSE06's band edges", "program": "VASP 6.6.1 for the supercells' structures, with our DFT code for their energies, our DFT code for the band edges and the permittivity, and pydefect 0.10.1 for the correction", "known_error": "Twenty-four acceptors' levels were 0.26 eV from measured ones on average, and mostly too deep; formation energies were 0.5 eV off for Schottky and Frenkel pairs, nearly all in halides, and a like calculation of neutral oxygen vacancies was 0.8 eV off. All those tests but the oxygen vacancies' had VASP's energies for the supercells, and not our DFT code's. The cells weren't relaxed again in our DFT code, which would usually change the energies only slightly. A capture's relaxation and emission peak are more sensitive to that."}, "notes": ["The remaining notes are on the crystal's structure and ground state.", "The gap in r²SCAN is typically 20 to 30% too narrow, by our tests."], "caution": "Some of these results are doubtful; see the notes after them.", "structure": {"cell": {"a": 8.215, "c": 5.94}, "sites": [["Ge", "6c", 0.0823, 0.5115, 0], ["Ge", "6c", 0.0859, 0.8326, 0.2963], ["N", "2a", 0, 0, 0.2972], ["N", "2b", "1/3", "2/3", 0.9391], ["N", "6c", 0.0032, 0.6835, 0.0428], ["N", "6c", 0.0447, 0.3884, 0.2722]], "relaxed_in": "r²SCAN", "starting_structure": "a calculated one from the Materials Project"}, "values": {"host_band_gap_eV": 3.8, "stable_charges": [3, 1, 0, -1], "transition_levels": [{"charges": "+3/+1", "above_valence_band_eV": null, "below_conduction_band_eV": null}, {"charges": "+1/0", "above_valence_band_eV": null, "below_conduction_band_eV": null}, {"charges": "0/-1", "above_valence_band_eV": 2.26, "below_conduction_band_eV": 1.54}], "formation_energy_with_fermi_level_at_valence_band_top_eV": {"+3": null, "+2": 4.45, "+1": null, "0": 7.04, "-1": 9.3}, "formation_energy_with_fermi_level_in_mid_gap_eV": null, "growth_for_these_energies": {"chemical_potentials_from_elements_at_0_K_eV": {"Si": -2.61, "N": -0.29}, "in_equilibrium_with": ["elemental Ge", "solid Si₃N₄ from the Materials Project"]}, "unpaired_electrons": {"+3": null, "+1": null, "0": 1, "-1": 0}, "capture_of_a_carrier": {"charge_before": -1, "captures": "hole", "zero_phonon_line_eV": 2.26, "relaxation_energy_eV": 0.66, "mean_phonon_energy_meV": 51, "huang_rhys_factor": null, "classical_barrier_to_nonradiative_capture_eV": null, "emission_peak_if_radiative_eV": 1.6, "emission_width_at_300_K_eV": 0.5}}, "ground_state": {"method": "r²SCAN", "program": "our DFT code", "energy_above_hull_meV_per_atom": 0, "magnetic_order": "none"}, "notes_on_the_results": {"notes": ["Charges from +3 to −1 were calculated, in a supercell of 84 atoms whose images lie 10.1 Å apart. There, at one mean-value k-point, away from Γ, VASP relaxed 19 defect structures with PBEsol, and then, with r²SCAN, the best at each charge that the defect held. A relaxation stops, often at its first step in the second functional, once it is predicted to gain under 4 meV more in the first or 8 meV in the second, and that gain is counted. One that runs out of steps may have up to 50 meV left. The size correction (after Kumagai and Oba) uses a static permittivity of 9.1 to 9.2 by axis. Of three sites it is on the one that is lowest at a charge of −1, by 0.77 and 1.51 eV in PBEsol. Its other charges were started only there, and on another site its levels may differ. Of the four sites that N has, only three were calculated.", "Aligned by the mean electrostatic potential, HSE06's valence-band top lies 0.63 eV below r²SCAN's, and its conduction-band bottom 0.32 eV above r²SCAN's, whose gap is 2.84 eV with the supercell's settings. Unless it is said below, a deep level stays put while those edges move, so its depth changes by that edge's shift.", "The formation energies and levels are from single points in our DFT code with r²SCAN, at the same k-point, on the structures that VASP relaxed: the perfect cell's and the defect's at charges of +3, +2, +1, 0 and −1. The elements' energies are our DFT code's too, as the chemical potentials are. The structures, the spins, the orbitals that decide which states count and the relaxation that follows a capture are VASP's. So are r²SCAN's own gap and band edges above, and the energy by which the perfect crystal traps a carrier, which therefore compares only roughly with the energies here.", "At a charge of −1, it has 3 Ge at 2.22 to 2.31 Å, where N had 3 Ge at 1.84 Å, and lies 1.1 Å off the site. At a charge of 0, with one unpaired electron and 53% of the atoms' spin on one Si and one N, it has 3 Ge at 2.22 to 2.28 Å and 1 N at 2.32 Å, where N had 3 Ge at 1.84 Å, and lies 1.0 Å off the site. At a charge of +1, it has 1 N at 1.94 Å and 2 Ge at 2.28 Å, where N had 3 Ge at 1.84 Å (of which 1 Ge is now 2.39 Å away), and lies 1.1 Å off the site. At a charge of +3, it has 3 N at 1.92 to 2.26 Å, where N had 3 Ge at 1.84 Å (of which 3 Ge are now 3.69 to 4.55 Å away), and lies 3.5 Å off the site.", "By these energies the crystal can't form from N₂ at 1000 K and 1 bar (−1.03 eV for N), so the growth that needs the least of that gas is taken, whether or not it is the best.", "At a charge of −1 the defect can capture a hole from the valence-band top, which frees 2.26 eV. The atoms then move, by 2.9 amu^½ Å in mass-weighted distance, and give 0.66 eV to phonons, so the emission peaks at 1.60 eV. Of that relaxation, 0.18 eV is the correction for the cell's size, mostly for the ions' polarisation beyond it. The motion and its forces are only those within the cell. By the forces that set off that motion, the phonons' mean energy is 51 meV. That makes the band 0.43 eV wide at half its height in the cold, and 0.50 eV at 300 K. The classical barrier to capture and the Huang–Rhys factor are too sensitive to the small forces that were left on the initial structure to be given. Any error in HSE06's gap passes into these energies. Stiff modes rule the phonons' mean energy, so a Huang–Rhys factor made from it would be a lower bound. The hole is taken from its band's edge, though by this method it first traps itself in this crystal, by perhaps 0.27 eV, which would lower the zero-phonon line by as much. In our tests in GaN, this method's emission peaks were 0.15 to 0.9 eV too low.", "Where this defect's charge is +3 or +2, an atom has left its site, or a carrier lies some way off, so the defect has no clear centre. The size correction's point charge is then put at whichever of several places, among the defect's parts, makes the correction largest. One point charge describes so extended a defect only roughly, so those energies and their levels are less sure.", "The size correction reaches 2.0 eV, so the energy at a charge of +3 is less sure. At a charge of +3 it has moved so far that it is really an interstitial beside a vacancy. Only the nearest neighbours are listed, so longer bonds may be left out. HSE06 often makes so wide a gap too narrow, by a few tenths of an eV or, in the widest, by over 2 eV, so levels may lie further from one edge or both than is given, and one just inside the true gap may be missed. The edges' error also passes into the formation energies of charged states, and of those with a shallow or localised carrier.", "With two or more holes, this defect may have a lower structure than the search found, since the atoms around it can then bond or move in more ways than were tried. So the values that this is likeliest to change aren't given, and the others are for the structures that were found."]}, "run_times": {"this_property": ["Our DFT code, r²SCAN single point, 7 runs: from 20 s (28 atoms, 36 k-points) to 2.3 min (84 atoms, 1 k-point, spin-polarised) on 4 vCPUs, summing to 8.6 min.", "Our DFT code, HSE06 single point with band energies (28 atoms, 36 k-points, bands at 1 k-point): 1.8 min on 16 vCPUs (AMD EPYC).", "Our DFT code, r²SCAN single point with band energies (28 atoms, 80 k-points, bands at 4 k-points): 23 s on 4 vCPUs (AMD EPYC).", "Our DFT code, r²SCAN DFPT Γ-point phonons, permittivity and Born charges with their ground state (28 atoms, 80 k-points, further k-points of its own for the field's response): 2.8 min on 16 vCPUs (AMD EPYC).", "pydefect, finite-size charge corrections, 21 runs: 2 to 3 s each on 4 vCPUs (AMD EPYC), summing to 57 s.", "Its runs, timed or not, include those on the perfect crystal, and any on an element, but not those behind its hull of competing phases."]}}